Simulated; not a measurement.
{"material": "amorphous Hf₄₂Ti₃₅La₁₈Si₅ oxide", "nominal_atomic_percent": {"Hf": 14.43, "La": 6.19, "O": 65.64, "Si": 1.72, "Ti": 12.03}, "how_its_cells_were_made": "The learned potential PET-MAD-S 1.6 cooled 6 melts of about 99 atoms (starting temperature 3700 to 4400 K) at 82 to 98 K/ps, with its pressure corrected to DFT's, to 45% of their starting temperature, and then to 300 K in a few ps. VASP, in r²SCAN+rVV10 without spin, then relaxed each glass's atoms and volume at 0 K. Springs kept the hot anions from pairing. So fast a quench leaves more disorder than a real glass has, and the composition may really crystallise or unmix.", "cell": "Number 6 of 6. One cell's values scatter about the glass's.", "atoms_in_the_cell": {"Hf": 15, "La": 6, "O": 65, "Si": 1, "Ti": 12}, "structure": {"method": "A learned potential's quench, last relaxed in r²SCAN+rVV10 by our DFT code.", "cubic_cell_side_angstrom": 10.777, "positions_angstrom": {"Hf": [[0.34, 2.17, 6.99], [6.97, 5.22, 10.65], [8.97, 0.05, 8.67], [9.86, 7.81, 6.13], [0.82, 4.93, 1.7], [0.56, 5.18, 4.92], [5.99, 4.44, 2.77], [5.78, 0.65, 7.98], [5.08, 2.38, 0.49], [0.01, 4.68, 9.43], [3.7, 5.33, 10.06], [8.56, 6.55, 3.24], [3.0, 7.13, 2.61], [7.3, 5.59, 6.26], [2.64, 1.68, 2.99]], "La": [[5.18, 8.72, 9.74], [2.63, 1.25, 9.39], [3.01, 6.72, 7.0], [1.11, 7.87, 9.96], [3.43, 10.0, 5.52], [10.66, 9.7, 3.13]], "O": [[5.12, 0.88, 9.88], [4.67, 9.85, 7.57], [10.04, 5.03, 3.1], [8.8, 4.33, 10.15], [4.08, 4.81, 8.01], [9.32, 7.87, 1.79], [1.7, 0.73, 6.45], [3.43, 7.61, 4.59], [1.46, 6.12, 3.34], [5.25, 4.51, 0.86], [6.45, 3.38, 9.68], [9.18, 5.88, 5.41], [4.68, 6.05, 3.05], [3.33, 7.32, 9.32], [4.91, 3.72, 5.58], [0.76, 6.71, 6.12], [10.52, 3.31, 5.36], [3.52, 3.25, 10.32], [9.08, 1.5, 10.13], [6.88, 2.59, 1.48], [4.22, 8.78, 1.79], [7.63, 1.63, 7.98], [9.53, 2.4, 2.0], [0.34, 0.66, 8.56], [9.67, 9.53, 10.22], [6.88, 5.67, 4.27], [4.49, 2.9, 2.84], [10.75, 5.95, 0.29], [1.33, 3.3, 2.93], [9.45, 0.93, 6.62], [5.35, 9.16, 4.4], [8.71, 10.6, 1.85], [9.91, 3.39, 8.1], [6.3, 1.1, 5.85], [8.83, 1.4, 4.2], [5.47, 6.36, 9.99], [1.93, 8.91, 7.64], [1.84, 3.05, 7.96], [0.6, 3.31, 0.14], [9.87, 9.22, 7.63], [7.53, 5.4, 8.38], [6.63, 9.28, 0.81], [7.15, 10.01, 8.75], [4.19, 1.9, 7.55], [2.82, 9.77, 10.31], [0.93, 0.54, 1.05], [10.01, 6.5, 8.51], [6.22, 0.4, 2.9], [7.69, 3.63, 6.59], [5.53, 6.7, 6.16], [9.17, 8.21, 4.34], [7.52, 5.44, 1.8], [1.6, 8.46, 1.64], [6.92, 2.9, 3.97], [1.75, 5.55, 9.1], [2.51, 10.4, 3.2], [0.48, 9.29, 5.41], [3.54, 1.04, 1.25], [6.79, 7.82, 3.05], [8.0, 7.43, 7.17], [2.64, 5.8, 1.06], [0.69, 1.11, 3.88], [3.6, 1.43, 4.72], [7.93, 7.31, 10.08], [2.27, 4.54, 5.8]], "Si": [[8.43, 6.81, 8.64]], "Ti": [[5.39, 7.26, 4.42], [5.26, 2.28, 4.64], [8.47, 8.98, 0.66], [3.47, 3.51, 6.96], [10.41, 2.47, 3.67], [2.73, 9.99, 1.32], [7.97, 1.9, 5.89], [5.91, 9.38, 2.56], [8.01, 3.38, 8.69], [10.4, 1.73, 0.53], [7.75, 1.38, 2.55], [0.72, 10.06, 7.09]]}}, "density": {"method": "The volume that VASP's r²SCAN+rVV10 gave after the learned potential's quench.", "known_error": "It was 4% from the measured density (root mean square) in 45 oxide glasses and dense films.", "g_per_cm3": 6.84}, "thermal_conductivity": {"method": "Calculated by the harmonic theory of Allen and Feldman, in r²SCAN+rVV10 without spin, by our plane-wave PAW DFT code. That relaxed the cell's atoms again at its volume, to 0.003 eV/Å, and found its force constants by perturbation theory, at 500 eV and Γ. They were interpolated to 4×4×4 wavevectors, with the long-ranged forces of the Born charges. A mode's diffusivity sums its couplings to the others by the heat flux, and we gave that sum's delta function a Gaussian's standard deviation of 1.1 meV, which is four spacings of the lower half of the modes. The modes have Bose–Einstein statistics, and the structure is frozen at every temperature. Anharmonicity, the long free paths of sound waves, any electrons' heat and a film's interfaces are left out.", "known_error": "It usually reads low, and it failed its check on films. For about 55 bulk oxide glasses at room temperature, it gave a median 0.8 of the measured value, and 0.65 to 1.1 for eight in ten. About a quarter of those were measured as diffusivities, which we multiplied by our own heat capacities. For 19 oxide and nitride films the median was 0.8 too, but that range was 0.5 to 1.6, and it predicted the changes between one laboratory's films no better than assuming none. In–Zn and In–Ga–Zn oxides read 0.45 to 0.75, and no oxide of Hf or Zr could be checked. Other temperatures are nearly unchecked, and the cold values can be much lower still, as Si₃N₄'s was at 100 K.", "cautions": ["Some of these results are doubtful; see the notes after them."], "at_300_k_w_per_m_k": 0.85, "along_x_y_and_z_at_300_k_w_per_m_k": [0.853, 0.849, 0.847], "by_temperature_w_per_m_k": {"100 K": 0.423, "150 K": 0.582, "200 K": 0.701, "250 K": 0.787, "300 K": 0.85, "400 K": 0.928, "500 K": 0.972, "600 K": 0.998}, "notes_on_the_results": {"cautions": ["In this cell, some interpolated modes away from Γ are imaginary, and are left out."]}}, "dielectric_response": {"method": "Perturbation theory in r²SCAN+rVV10 by our DFT code, on a shifted 2×2×2 mesh, with the ions' part from the harmonic modes at Γ. One soft mode can dominate that part in a cell.", "known_error": "These weren't themselves checked against measurements. In 356 oxide cells both constants were a median 2% above those of a method in VASP, whose static constant erred by about 25% against measured oxides. That one was 1.6 to 1.8 times too high for five of nine films with much La or Zr, and only 0.4 to 0.6 of the four highest measured constants, those of Nb₂O₅, SrTa₂O₆, LaLuO₃ and a bismuth borate.", "electronic_dielectric_constant": 4.57, "static_dielectric_constant": 25.2, "mean_born_charges_e": {"Hf": 5.07, "La": 4.4, "O": -2.48, "Si": 3.37, "Ti": 4.64}}, "run_times": ["r²SCAN+rVV10 relaxation, perturbation theory with a field and Allen–Feldman sums in our DFT code (99 atoms): 740 s on 16 vCPUs (AMD EPYC)."]}